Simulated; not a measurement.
{"formula": "Ca2NpVO6", "space_group": "P2_1/c", "property": "Mössbauer parameters", "of": {"nucleus": "237Np"}, "method": {"name": "r²SCAN", "program": "dft", "known_error": "In our tests its isomer shifts missed 6 measured ones by 6 mm/s on average, of a range of 92."}, "notes": ["The parameters are for atoms at rest. They are calculated with harder PAW data than usual. Velocities are for the γ ray of 59.54 keV. They are calculated without the U, on the structure and in the magnetic order that r²SCAN+U gave. The coupling is eQVzz, for the ground level's tabulated quadrupole moment Q of +3886 mb (Stone, IAEA, INDC(NDS)-0833, 2021).", "The isomer shift is against NpAl₂, from the density at the nucleus by a straight line that is fitted to the measured shifts of 6 sites. So few sites, of which only one is in a metal, make the known error itself unsure. The one of Np(VI) was missed by 16 mm/s when it was left out of the fit. We haven't compared this nucleus's calculated couplings with measured ones.", "Spin–orbit coupling is left out, which can move the gradients at and beside Np. In our tests it moved some heavy elements' by next to nothing, and Bi's in Bi₂Se₃ by over half.", "The gradients are those of the magnetic state, whose order, uneven filling of the orbitals or slight distortion can give a site a gradient or an asymmetry that the structure's symmetry forbids.", "The remaining notes are on the crystal's structure and ground state.", "The ground state's moments on neptunium are the spins alone, without the orbital moments that spin–orbit coupling brings. The real moments on neptunium, and their order, may be quite different, or they may vanish.", "In our tests on oxides, the gap in r²SCAN with a U missed measured ones by 0.5 eV on average, and was about as often too wide as too narrow.", "r²SCAN+U can choose the wrong magnetic order, or give one to a crystal that really has none."], "caution": "The crystal's structure or ground state is in some doubt; see the notes after the results.", "values": {"sites": {"Np": {"isomer_shift_mm_per_s": -36, "quadrupole_coupling_mm_per_s": null}}}, "structure": {"cell": {"a": 5.559, "b": 5.728, "c": 9.676, "beta": 124.73}, "sites": [["Ca", "4e", 0.2653, 0.0516, 0.7508], ["Np", "2a", 0, 0, 0], ["V", "2d", 0.5, 0, 0.5], ["O", "4e", 0.1556, 0.0422, 0.2612], ["O", "4e", 0.2534, 0.7015, 0.0544], ["O", "4e", 0.3721, 0.2129, 0.0583]], "relaxed_in": "r²SCAN+U (U = 1 eV on Np and 1 eV on V)", "starting_structure": "a calculated one from the Alexandria database"}, "ground_state": {"method": "r²SCAN+U", "program": "dft", "energy_above_hull_meV_per_atom": 87, "magnetic_order": "ferromagnetic"}, "notes_on_the_results": {"notes": ["At Np the calculation gives a quadrupole coupling eQVzz of −20.87 mm/s, from Vzz = −10.7 at 80° to its shortest bond (to O) and η = 0.23, with Vzz in 10²¹ V/m².", "No quadrupole coupling is given as a value, since the f shell may be partly filled, and this calculation can't be relied on for which of its orbitals are filled.", "No hyperfine field is given, since at Np it usually comes mostly from the 5f electrons' orbital moment, which needs spin–orbit coupling.", "The remaining notes are on the crystal's structure and ground state.", "The electrons with a U may settle in several states, and this is the lowest that a search found in this cell."]}, "run_times": {"this_property": ["r²SCAN single point (20 atoms, 36 k-points, spin-polarised): 54 s on 4 vCPUs (Intel Xeon).", "r²SCAN single point (20 atoms, 150 k-points, spin-polarised): 71 s on 16 vCPUs (Intel Xeon).", "r²SCAN single point with electric field gradients (20 atoms, 150 k-points, spin-polarised, 800 eV cutoff): 2.1 min on 16 vCPUs (Intel Xeon).", "Together these used 56 vCPU-minutes."]}}